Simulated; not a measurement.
{"step": "cyclo[CH(SiI2)CHCHCHCH]* → (Cp)* + SiI2*", "abbreviations": {"Cp": "cyclopentadienyl, C5H5"}, "face": "CoSi₂(111)", "about": "Part of a network of reactions for the thermal atomic layer deposition of CoSi2 on itself. The slab was cut from the crystal at rev-vdW-DF2's lattice (a = 5.349 Å), and is 10.7 Å thick, with its lowest 50% of atoms held and Si outermost. In rev-vdW-DF2 it had the lowest surface energy of 18 endings of 9 low-index faces that aren't polar, each in its smallest cell, at chemical potentials midway between those of the film's equilibria with its two neighbouring solids. In rev-vdW-DF2's tests of this slab with Cl, CO and an adatom, a finer k-mesh than the energies' moved an energy of adsorption by up to 0.02 eV (1.6%), a wider cell (where the site was the same) by 0.01 eV (1.2%), and more held layers by 0.09 eV (7.5%), where the percentages are of those energies' mean size.", "method": "Plane-wave PAW DFT in our DFT code. rev-vdW-DF2 made the structures and vibrations, from starts that learned potentials proposed, and r²SCAN+rVV10, optB88-vdW and RPBE are single points on those structures. optB88-vdW is close kin to rev-vdW-DF2, so their agreement shows little, and RPBE has no dispersion, so it binds large fragments too weakly. A star marks what is adsorbed. Each fragment is alone in its cell on a clean face, where a film that grows is crowded and rough. Energies are electronic, with no zero-point energy unless they say so. The slab is Co36Si72, with its lowest 54 atoms held, in a cell of 1.12 nm² by 27.5 Å, with a dipole correction. Its k-mesh is 2×2 shifted for structures and 3×3 shifted for energies, which are extrapolated from a Gaussian smearing of 0.2 eV. Each energy had a search for lower electronic states. rev-vdW-DF2's also tested for a magnet, and the other methods have spin only where it found one. Wavenumbers are with the slab held still, so by the reduced mass the stretch of a bond to one of its atoms is too low, by up to about half where that atom is much the lighter. Reactants and products are each at their lowest found, and apart, from runs that aren't among those timed here. Atoms count as bonded within 1.22 times the sum of their covalent radii plus 0.1 Å, and hollows of different stacking aren't told apart.", "search": "The learned potential PET-MAD began 18 scans and 40 guesses with the bonds half made, and refined the lowest, which it also tried at 24 other places. Another learned potential climbed from 32 copies of the lowest tops. DFT tried 3 of the lowest paths, and a lower one may exist. Moves between sites and conformers are taken to be faster than the step. One calculator jumped between all these structures, which is the likely cause of any warning on its trajectory's energy.", "known_errors": ["Against 15 barriers of small molecules on Ru, Rh, Ir and NiAl, derived from measurements (three are those of functionals that match molecular beams, one of them RPBE), the mean absolute error was 0.41 eV (46% of the mean size) in rev-vdW-DF2, 0.50 (55%) in r²SCAN+rVV10, 0.35 (39%) in optB88-vdW and 0.16 (18%) in RPBE. On average rev-vdW-DF2 put the 7 from the gas 0.56 eV (77%) too low, the 5 splittings on the surface 0.29 eV (31%) too low and the 3 recombinations 0.28 eV (22%) too high. In rev-vdW-DF2, 29 differences between them of over 0.2 eV (0.87 on average) were 58% off, and 86% had the right sign. So rev-vdW-DF2 missed our pass mark (0.2 eV and 25%, with differences under 50% off and 85% right in sign). RPBE met it. Trends between faces are barely tested. No measured case had a halogen, a precursor or a large ligand, or was on Mo or a silicide.", "A random 162 steps were searched again on PET-MAD alone, about three times as hard and from another seed. In rev-vdW-DF2 its top was over 0.1 eV lower (about 14% of a typical barrier) in 24, and that much higher in 11. Only 10 of the lower ones were converged saddles that lead to the products, and those were at most 0.5 eV lower.", "As a test of the program alone, VASP made r²SCAN+rVV10 single points on the same structures for 1099 steps of smaller fragments without spin. Its barriers differed from our DFT code's by a mean 0.004 eV (0.6% of their mean size), and by at most 0.03."], "outcome": "The top is a saddle that was converged on DFT's forces, with a negative curvature along its mode. DFT relaxations from its two sides gave the structures before and after it. Those could stop at 0.05 eV/Å, so either may be a shelf and no true minimum.", "top_above_the_reactants_eV": {"rev-vdW-DF2": 0.42, "r²SCAN+rVV10": 0.43, "optB88-vdW": 0.52, "RPBE": 0.36, "range": "0.16 eV, 37% of their mean size (0.10 eV without RPBE)"}, "reaction_energy_eV": {"rev-vdW-DF2": -0.01, "r²SCAN+rVV10": -0.08, "optB88-vdW": 0.06, "RPBE": -0.3, "range": "0.36 eV, 320% of their mean size (0.14 eV without RPBE)", "signs": "differ"}, "rates": {"about": "By transition-state theory, at kT/h over the highest in free energy of the top and the two sides, with no tunnelling, diffusion or count of equivalent paths. Where two fragments meet, a constant is per site, and is to be multiplied by both coverages. The adsorbate's atoms vibrate harmonically on a rigid slab, with imaginary modes and those under 50 cm⁻¹ raised to that, which understates the entropy of what is loosely bound.", "°C": [200, 300, 400], "forward": {"rev-vdW-DF2_zero_point_change_to_the_top_eV": -0.06, "rev-vdW-DF2_prefactor_over_the_top_at_300_°C_per_s": "3.4e+13", "log10_rate_constant_per_s": {"rev-vdW-DF2": [9.6, 10.3, 10.9], "r²SCAN+rVV10": [9.5, 10.3, 10.8], "optB88-vdW": [8.6, 9.5, 10.2], "RPBE": [10.3, 10.9, 11.4], "range": [1.7, 1.4, 1.2], "range_without_RPBE": [1.0, 0.8, 0.7]}}, "backward": {"rev-vdW-DF2_zero_point_change_to_the_top_eV": -0.04, "rev-vdW-DF2_prefactor_over_the_top_at_300_°C_per_s": "2.5e+12", "log10_rate_constant_per_s": {"rev-vdW-DF2": [8.1, 8.9, 9.4], "r²SCAN+rVV10": [7.3, 8.2, 8.9], "optB88-vdW": [7.9, 8.7, 9.3], "RPBE": [5.8, 7.0, 7.8], "range": [2.3, 1.9, 1.6], "range_without_RPBE": [0.8, 0.7, 0.5]}}}, "in_rev-vdW-DF2": {"apart": {"cyclo[CH(SiI2)CHCHCHCH]*": "Si to 1 Si; C to 1 Si (×2); C to 1 Co (×2)", "(Cp)*": "C to 1 Si; C to 1 Co and 1 Si (×2)", "SiI2*": "Si to 1 Co and 1 Si"}, "along_the_path": {"before": {"eV_against_the_top_on_the_structures_mesh": -0.34, "parting_Si2–C4_Å": 1.95, "bonded": "Si to 1 Co and 2 Si; C to 1 Co; C to 1 Co and 1 Si"}, "top": {"eV_against_the_top_on_the_structures_mesh": 0.0, "parting_Si2–C4_Å": 2.46, "bonded": "Si to 1 Co and 2 Si; C to 1 Si; C to 1 Co and 1 Si (×2)"}, "after": {"eV_against_the_top_on_the_structures_mesh": -0.24, "parting_Si2–C4_Å": 3.27, "bonded": "Si to 1 Co and 1 Si; C to 1 Si; C to 1 Co and 1 Si"}}, "at_the_top": {"bonds_to_the_slab_Å": {"Si2–Co(s)": [2.19], "Si2–Si(s)": [2.67, 2.83], "C8–Si(s)": [1.99], "C10–Co(s)": [2.08], "C10–Si(s)": [2.41], "C12–Co(s)": [2.27], "C12–Si(s)": [2.38]}, "own_bonds_Å": {"I1–Si2": 2.52, "Si2–I3": 2.56, "C4–C6": 1.39, "C6–C8": 1.45, "C8–C10": 1.5, "C4–C12": 1.48, "C10–C12": 1.46}, "bader_charge_e": -0.64, "bader_charges_e": {"I1": -0.42, "Si2": 0.91, "I3": -0.42, "C4": -0.18, "C6": -0.01, "C8": -0.48, "C10": -0.17, "C12": -0.21}, "work_function_eV": {"clean": 5.15, "with_it": 4.59}, "d_band_centre_of_the_bonded_atoms_when_clean_eV": -1.26, "largest_move_of_a_slab_atom_Å": 0.35, "wavenumbers_cm-1": "206i 23 40 42 64 70 102 115 137 168 210 256 303 339 386 557 591 676 741 786 801 844 873 904 921 967 1002 1038 1047 1214 1229 1267 1319 1423 3009 3026 3038 3049 3117", "structure_Å": "I1 0.00 0.00 3.21; Si2 -1.18 -1.62 1.68; I3 -1.09 -3.74 3.10; C4 -3.43 -1.09 2.52; H5 -2.82 -1.56 3.29; C6 -3.77 0.26 2.57; H7 -3.16 1.04 3.02; C8 -5.08 0.49 2.00; H9 -5.74 1.22 2.47; C10 -5.59 -0.87 1.61; H11 -6.63 -1.11 1.84; C12 -4.51 -1.83 1.82; H13 -4.75 -2.86 2.11; Co(s) -1.33 -1.46 -0.50; Si(s) 0.68 -2.57 0.02; Si(s) -3.21 -2.62 -0.01; Si(s) -5.07 0.88 0.04; Co(s) -5.10 -1.43 -0.34"}}, "run_times": ["a search for a fragment's poses with the learned potential PET-MAD (121 atoms): 1,125 s on 16 vCPUs (AMD EPYC).", "a search for a step's saddles with the learned potential PET-MAD (121 atoms): 1,462 s on 16 vCPUs (AMD EPYC).", "rev-vdW-DF2 search for a saddle and its ends in our DFT code, with the learned potential PET-MAD choosing the steps, 2 runs (121 atoms): 469 to 910 s each on 16 vCPUs (AMD EPYC).", "rev-vdW-DF2 relaxation of a slab in our DFT code (108 atoms): 32 s on 16 vCPUs (AMD EPYC).", "rev-vdW-DF2 single point on a slab in our DFT code, with a search for lower electronic states, 3 runs (108 to 121 atoms): 19 to 440 s each on 16 vCPUs (AMD EPYC).", "r²SCAN+rVV10 single point on a slab in our DFT code, with a search for lower electronic states, 2 runs (108 to 121 atoms): 115 to 325 s each on 16 vCPUs (AMD EPYC).", "optB88-vdW single point on a slab in our DFT code, with a search for lower electronic states, 2 runs (108 to 121 atoms): 45 to 92 s each on 16 vCPUs (AMD EPYC).", "RPBE single point on a slab in our DFT code, with a search for lower electronic states, 2 runs (108 to 121 atoms): 34 to 68 s each on 16 vCPUs (AMD EPYC).", "searches for saddles and their ends with a learned potential, and not DFT (121 atoms): 20 s on one shared H100.", "rev-vdW-DF2 force constants of an adsorbate by finite differences in our DFT code, 3 runs (121 atoms): 539 to 683 s each on 16 vCPUs (AMD EPYC)."]}